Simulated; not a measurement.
{"formula": "ScNb3Sn2C2", "space_group": "P3m1", "property": "optical response and colour of a metal", "method": {"name": "r²SCAN", "program": "dft", "known_error": "In our tests on 21 metals, its reflectance near 633 nm missed the measured one by 4 percentage points in the median, but by 19 to 28 in copper, TiN and AuAl₂, and in an earlier test by 38 in VN."}, "notes": ["The spectrum is that of independent particles, without local fields or spin–orbit coupling. The free electrons' damping isn't calculated, but taken as 0.1 eV. The transitions between bands are smeared by 0.1 eV, and their lifetimes, which would smooth peaks and dips, are left out.", "A reflectance is a flat surface's at normal incidence, and the colour is that of its mirror reflection in daylight. They and ε are means over polarisations. The film is free-standing and has that mean ε, and the sunlight is AM1.5G. The sphere is far smaller than the wavelength, and a value for a range is a mean over photon energy.", "The lowest plasmon is taken as the first energy at which ε₁ rises through zero with an ε₂ under 2, or under 5 if that zero is sharp. The strongest peak of energy loss can lie far higher. Over 8 eV ε₁ often grazes zero, so the plasmon can be many eV wide, and another zero could have counted. Its energy hasn't been tested against measurement."], "structure": {"cell": {"a": 3.263, "c": 14.106}, "sites": [["Sc", "1a", 0, 0, 0], ["Nb", "1a", 0, 0, 0.3391], ["Nb", "1b", "1/3", "2/3", 0.501], ["Nb", "1b", "1/3", "2/3", 0.8285], ["Sn", "1a", 0, 0, 0.6647], ["Sn", "1b", "1/3", "2/3", 0.1746], ["C", "1c", "2/3", "1/3", 0.4198], ["C", "1c", "2/3", "1/3", 0.9108]], "relaxed_in": "r²SCAN", "starting_structure": "a calculated one from the Open Quantum Materials Database"}, "values": {"unscreened_plasma_energy_of_free_electrons_eV": 4.22, "least_unscreened_plasma_energy_over_polarisations_eV": 2.18, "polarisation_of_plasmon_and_onset": "across c", "lowest_plasmon_eV": 17.54, "interband_onset_eV": null, "reflectance_percent": {"450 nm": 46, "550 nm": 49, "633 nm": 51, "650 nm": 51}, "permittivity_at_633_nm": {"ε1": 2.1, "ε2": 19}, "interband_ε2": {"0.5 eV": 79, "0.75 eV": 40, "1 eV": 30, "1.25 eV": 28, "1.5 eV": 20, "2 eV": 19, "3 eV": 15, "5 eV": 12}, "colour_CIELAB": {"L*": 75, "a*": 2, "b*": 2, "C*": 3}, "sunlight_absorbed_by_an_opaque_piece_percent": 44, "daylight_through_a_10_nm_film_percent": 26, "width_of_hyperbolic_range_eV": 0.0, "absorption_of_a_small_sphere_in_water_um2_per_um3": {"400 to 700 nm": 14, "700 to 1350 nm": 5.6}, "mean_interband_ε2_from_800_to_2500_nm": 36}, "ground_state": {"method": "r²SCAN", "program": "dft", "energy_above_hull_meV_per_atom": 15, "magnetic_order": "none"}, "notes_on_the_results": {"notes": ["The free electrons' plasma energy is 4.22 eV (4.9 across c and 2.2 along c). The plasmon is given for light polarised across c, where the crystal conducts best. That polarisation's ε₁ first rises through zero at 1.88 eV, but with an ε₂ of 16 that is too damped to count as a plasmon. The lowest zero that is sharp, or has little loss, is the plasmon at 17.54 eV.", "For light polarised across c, the ε₂ of the transitions between bands is already over 1 at 0.3 eV, the lowest energy that is looked at, so no onset is given. A clear window, in which it stays under 1 just above the plasmon, is looked for only where the plasmon lies under 5 eV.", "At 633 nm, depending on the polarisation, it reflects 49% across c and 55% along c, a contrast of 6 points.", "The absorption of a small sphere of it in water has no strong, clear peak between 0.5 and 5 eV, but rises to 41 μm² per μm³ by 5 eV. The sphere's plasmon needs ε₁ near −3.5 and a small ε₂.", "From 0.74 eV to 1.87 eV, ε₁ is negative for one polarisation and positive for another, and that is the widest of several such stretches. But to count as hyperbolic it has to be larger in size than ε₂ in both, and no such range is 0.05 eV wide. Within that stretch it comes nearest at 1.47 eV, where ε is −7.0 + 21i across c and 6.9 + 21i along c."]}, "run_times": {"this_property": ["r²SCAN single point with independent-particle optics (8 atoms, 441 k-points, 105 bands, k·p interpolation between the k-points): 85 s on 4 vCPUs (Intel Xeon)."]}}